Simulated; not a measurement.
{"formula": "MgMn4Si8O22", "space_group": "P1", "property": "orbital make-up of the electronic states", "method": {"name": "r²SCAN+U (U = 1.7 eV on Mn), with Löwdin's projections of the states", "program": "our DFT code", "known_error": "In our tests on eleven compounds of Cr to Ni, VASP's U, which acts on other orbitals than our DFT code's, gave the d states 1 to 9 points more of the valence edge, in one made the lowest empty state another band's, and moved the d states' centre up by up to 0.4 eV and the anion's p down by up to 0.6 in the five where those were compared, while another choice of orbitals often changes a share by 10 to 60% of itself."}, "notes": ["Our DFT code projects the states on free atoms' orbitals, made orthogonal by Löwdin's method, and our own script averages over energy, so counts and shares are approximate.", "A shell's centre is the mean energy of the middle 80% of its filled states, over all its element's atoms, and its marks are the means around their 10% and 90% points. Its count includes its share of the bonds, so a formally empty shell has one too.", "What a shell has below the lowest energy that is counted, as in the 2s bands of N, O and F, is left out, so its count can be short.", "Energies are from the valence-band top, and states are counted down to −12 eV. A shell may have gaps between its marks, so its centre is a mean and needn't be a level. Weight in a distant band can pull a mark far out, and the centre too.", "The U lowers the filled states of the shell that it acts on and raises the empty ones, so these figures depend on its size.", "The shares of the highest filled and the lowest empty state are means over any states that are degenerate with them. Those within 0.3 eV can differ, since a flatter band nearby can outweigh that state.", "The rest of the states lies in shells that aren't named, such as most elements' outer s, or in no orbital, as between the atoms. Most metals' empty p shells aren't projected on, so their neighbours' counts and shares take in part of that weight.", "The remaining notes are on the crystal's structure and ground state.", "In our tests on oxides, the gap in r²SCAN with a U missed measured ones by 0.5 eV on average, and was about as often too wide as too narrow.", "r²SCAN+U can choose the wrong magnetic order, or give one to a crystal that really has none."], "caution": "The crystal's structure or ground state is in some doubt; see the notes after the results.", "values": {"filled_shells": {"Mn 3d": {"electrons_per_atom": 5.0, "centre_eV": -3.56, "lower_mark_eV": -6.3, "upper_mark_eV": -1.2}, "Si 3p": {"electrons_per_atom": 0.9, "centre_eV": -6.4, "lower_mark_eV": -8.6, "upper_mark_eV": -3.6}, "O 2p": {"electrons_per_atom": 5.2, "centre_eV": -4.63, "lower_mark_eV": -7.9, "upper_mark_eV": -2.3}}, "shares_within_0.3_eV_of_the_valence_band_top_percent": {"Mn 3d": 60, "O 2p": 32, "Si 3p": 1, "the rest": 7}, "shares_within_0.3_eV_of_the_conduction_band_bottom_percent": {"Mn 3d": 55, "O 2p": 35, "Si 3p": 2, "the rest": 8}, "shares_of_the_highest_filled_state_percent": {"Mn 3d": 59, "O 2p": 34, "Si 3p": 1, "the rest": 6}, "shares_of_the_lowest_empty_state_percent": {"Mn 3d": 57, "O 2p": 32, "Si 3p": 2, "the rest": 9}}, "structure": {"cell": {"a": 7.047, "b": 7.551, "c": 8.58, "alpha": 98.99, "beta": 103.59, "gamma": 107.59}, "sites": [["Mg", "1a", -0.0048, -0.0007, -0.0007], ["Mn", "1a", 0.2573, 0.167, 0.793], ["Mn", "1a", 0.4735, 0.4316, 0.5692], ["Mn", "1a", 0.7245, 0.1813, 0.7913], ["Mn", "1a", 0.9618, 0.4318, 0.5768], ["Si", "1a", 0.0876, 0.6024, 0.9682], ["Si", "1a", 0.1288, 0.0165, 0.4101], ["Si", "1a", 0.366, 0.4231, 0.161], ["Si", "1a", 0.3732, 0.787, 0.7969], ["Si", "1a", 0.556, 0.0219, 0.3974], ["Si", "1a", 0.6512, 0.591, 0.9632], ["Si", "1a", 0.8205, 0.8229, 0.5787], ["Si", "1a", 0.835, 0.1827, 0.2156], ["O", "1a", 0.2233, 0.5576, 0.124], ["O", "1a", 0.2212, 0.7894, 0.9165], ["O", "1a", 0.2212, 0.2148, 0.554], ["O", "1a", 0.257, 0.2157, 0.0308], ["O", "1a", 0.2597, 0.5967, 0.6449], ["O", "1a", 0.3069, 0.958, 0.3544], ["O", "1a", 0.4038, 0.3995, 0.3452], ["O", "1a", 0.4273, 0.9888, 0.7493], ["O", "1a", 0.5505, 0.4069, 0.8042], ["O", "1a", 0.5827, 0.5351, 0.1197], ["O", "1a", 0.589, 0.7679, 0.9081], ["O", "1a", 0.6127, 0.0499, 0.2297], ["O", "1a", 0.6189, 0.8522, 0.4647], ["O", "1a", 0.6853, 0.2201, 0.5437], ["O", "1a", 0.754, 0.6084, 0.6066], ["O", "1a", 0.8321, 0.1887, 0.0309], ["O", "1a", 0.9074, 0.6808, 0.0131], ["O", "1a", 0.9218, 0.9859, 0.7533], ["O", "1a", 0.9323, 0.3803, 0.3535], ["O", "1a", 0.9821, 0.0429, 0.2439], ["O", "1a", 0.9929, 0.422, 0.8078], ["O", "1a", 0.9953, 0.8504, 0.4804]], "relaxed_in": "r²SCAN+U (U = 1.7 eV on Mn)", "starting_structure": "a calculated one from the Materials Project"}, "ground_state": {"method": "r²SCAN+U", "program": "our DFT code", "energy_above_hull_meV_per_atom": 56, "magnetic_order": "antiferromagnetic"}, "notes_on_the_results": {"notes": ["The remaining notes are on the crystal's structure and ground state.", "The electrons with a U may settle in several states, and this is the lowest that a search found in this cell."]}, "run_times": {"this_property": ["Our DFT code, r²SCAN+U single point with density of states (70 atoms, 60 k-points, 224-point k-mesh for the density of states, spin-polarised): 36 min on 16 vCPUs (AMD EPYC)."]}}